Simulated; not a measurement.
{"formula": "BaAl4S7", "space_group": "Pmn2_1", "property": "point defect", "of": {"defect": "Al on S's site", "site": ["S", "4b", 0.2511, 0.1672, 0.0286]}, "method": {"name": "r²SCAN supercell at one k-point, searched from several starting structures in PBEsol, corrected for its size, and set against HSE06's band edges", "program": "VASP 6.6.1, with our DFT code for the band edges and the permittivity, and pydefect 0.10.1 for the correction", "known_error": "This sort of defect wasn't checked systematically, but donors' levels deeper than 0.1 eV were 0.4 eV from measured ones on average, and anion vacancies' 0.6 eV; formation energies were 0.5 eV off for Schottky and Frenkel pairs, nearly all in halides, and a like calculation of neutral oxygen vacancies was 0.8 eV off."}, "notes": ["The remaining notes are on the crystal's structure and ground state.", "The gap in r²SCAN is typically 20 to 30% too narrow, by our tests."], "caution": "Some of these results are doubtful; see the notes after them.", "values": {"host_band_gap_eV": 4.15, "stable_charges": [3, 1, 0, -1, -2, -3], "further_charges_may_be_stable": true, "transition_levels": [{"charges": "+3/+1", "above_valence_band_eV": 1.53, "below_conduction_band_eV": 2.62}, {"charges": "+1/0", "above_valence_band_eV": 2.44, "below_conduction_band_eV": 1.71}, {"charges": "0/-1", "above_valence_band_eV": 2.5, "below_conduction_band_eV": 1.65}, {"charges": "-1/-2", "above_valence_band_eV": 3.48, "below_conduction_band_eV": 0.67}, {"charges": "-2/-3", "above_valence_band_eV": 3.56, "below_conduction_band_eV": 0.59}], "formation_energy_with_fermi_level_at_valence_band_top_eV": {"+3": -2.34, "+2": -0.69, "+1": 0.72, "0": 3.17, "-1": 5.67, "-2": 9.15, "-3": 12.71}, "formation_energy_with_fermi_level_in_mid_gap_eV": 2.8, "growth_for_these_energies": {"favours_the_defect": "most", "chemical_potentials_from_elements_at_0_K_eV": {"Al": 0.0, "S": -2.08}, "in_equilibrium_with": ["elemental Al", "solid BaAl₂S₄ (structure by analogy)"]}, "opposite_growth": {"chemical_potentials_from_elements_at_0_K_eV": {"Al": -3.11, "S": 0.0}, "in_equilibrium_with": ["elemental S", "solid BaAl₂S₄ (structure by analogy)"], "adds_to_formation_energy_eV": 5.19}, "unpaired_electrons": {"+3": 0, "+1": 0, "0": 1, "-1": 0, "-2": 1, "-3": 0}, "capture_of_a_carrier": {"charge_before": 0, "captures": "hole", "zero_phonon_line_eV": 2.44, "relaxation_energy_eV": 1.05, "mean_phonon_energy_meV": null, "huang_rhys_factor": null, "classical_barrier_to_nonradiative_capture_eV": null, "emission_peak_if_radiative_eV": 1.4, "emission_width_at_300_K_eV": 0.58}}, "structure": {"cell": {"a": 14.908, "b": 6.253, "c": 5.924}, "sites": [["Ba", "2a", 0, 0.1566, 0], ["Al", "4b", 0.1194, 0.6711, 0.4009], ["Al", "4b", 0.2479, 0.1848, 0.4179], ["S", "2a", 0, 0.856, 0.5152], ["S", "4b", 0.1168, 0.3283, 0.5058], ["S", "4b", 0.1193, 0.6939, 0.0232], ["S", "4b", 0.2511, 0.1672, 0.0286]], "relaxed_in": "r²SCAN", "starting_structure": "a measured one from the Crystallography Open Database"}, "ground_state": {"method": "r²SCAN", "program": "our DFT code", "energy_above_hull_meV_per_atom": 0, "magnetic_order": "none"}, "notes_on_the_results": {"notes": ["Charges from +3 to −3 were calculated, in a supercell of 96 atoms whose images lie 12.5 Å apart. There, at one mean-value k-point, away from Γ, VASP relaxed 22 defect structures with PBEsol, and then, with r²SCAN, the best at each charge that the defect held. A relaxation stops, often at its first step in the second functional, once it is predicted to gain under 4 meV more in the first or 8 meV in the second, and that gain is counted. One that runs out of steps may have up to 50 meV left. The size correction (after Kumagai and Oba) uses a static permittivity of 11.4 to 14.5 by axis. Of three sites it is on the one that is lowest at a charge of −3, by 1.05 and 2.02 eV in PBEsol. Its other charges were started only there, and on another site its levels may differ. Of the four sites that S has, only three were calculated.", "Aligned by the mean electrostatic potential, HSE06's valence-band top lies 0.46 eV below r²SCAN's, and its conduction-band bottom 0.11 eV above r²SCAN's, whose gap is 3.58 eV with the supercell's settings. Unless it is said below, a deep level stays put while those edges move, so its depth changes by that edge's shift.", "The level (+3/+1) takes more than one electron at once (negative U), and there the charge +2 lies 0.12 eV higher.", "At a charge of −3, it has 5 Al at 2.45 to 3.09 Å and 1 Ba at 3.38 Å, where S had 3 Al at 2.30 Å, and lies 0.8 Å off the site, and one Al atom has moved 1.0 Å towards the defect's site. At a charge of −2, with one unpaired electron and 46% of the atoms' spin on two Al, it has 4 Al at 2.46 to 2.58 Å and 1 Ba at 3.46 Å, where S had 3 Al at 2.30 Å, and lies 0.6 Å off the site, and one Al atom has moved 1.0 Å towards the defect's site. At a charge of −1, it has 3 Al at 2.46 to 2.55 Å and 1 S at 2.46 Å, where S had 3 Al at 2.30 Å, and lies 0.6 Å off the site, and one S atom has moved 0.8 Å towards the defect's site. At a charge of 0, with one unpaired electron and 54% of the atoms' spin on three Al, it has 2 S at 2.42 to 2.82 Å and 3 Al at 2.51 to 2.68 Å, where S had 3 Al at 2.30 Å, and lies 0.8 Å off the site, and one S atom has moved 0.7 Å towards the defect's site. At a charge of +1, it has 2 S at 2.40 to 2.46 Å and 3 Al at 2.43 to 2.70 Å, where S had 3 Al at 2.30 Å, and lies 0.7 Å off the site, and one S atom has moved 1.4 Å towards the defect's site.", "At a charge of 0 the defect can capture a hole from the valence-band top, which frees 2.44 eV. The atoms then rearrange, by 16.5 amu^½ Å in mass-weighted distance, and give 1.05 eV to phonons, so the emission peaks at 1.40 eV. Of that relaxation, 0.23 eV is the correction for the cell's size, mostly for the ions' polarisation beyond it. The motion and its forces are only those within the cell. An atom moves by 1.5 Å or more, so that distance is too long if a like site lies nearer. By the forces that set off that motion, the phonons' mean energy is 32 meV, and so the Huang–Rhys factor is 33. That makes the band 0.43 eV wide at half its height in the cold, and 0.58 eV at 300 K. The two states' parabolas cross 0.46 eV up, which is the classical barrier to capture without light. Any error in HSE06's gap passes into these energies. One pair of parabolas doesn't describe so long a move, so the phonons' energy, the Huang–Rhys factor and the barrier can't be trusted. The hole is taken from its band's edge, though by this method it first traps itself in this crystal, by 0.49 eV, which would lower the zero-phonon line by as much. In our tests in GaN, this method's emission peaks were 0.15 to 0.9 eV too low.", "A separate search, for the crystal's doping limits, found this defect lower, with a formation energy at the valence-band top of −2.99 eV at a charge of +6, −3.93 eV at +5, −2.67 eV at +4, −2.75 eV at +3 and −1.32 eV at +2, though perhaps on another site. So a stable charge or a level may be missing or wrong here.", "With the Fermi level less than 0.78 eV above the valence-band top its energy is below zero, so it would form until it had pushed the Fermi level back.", "The charges 0 and −2 are stable by 0.04 eV at most, which is within this method's error, so they may not all be stable. Its structure at a charge of +3 isn't described here, and may differ by bonds that are broken or made. No charge more positive than +3 was calculated, though it may reach one, so a level may be missing, and the formation energy too high. Only the nearest neighbours are listed, so longer bonds may be left out. HSE06 often makes so wide a gap too narrow, by a few tenths of an eV or, in the widest, by over 2 eV, so levels may lie further from one edge or both than is given, and one just inside the true gap may be missed. The edges' error also passes into the formation energies of charged states, and of those with a shallow or localised carrier."]}, "run_times": {"this_property": ["Our DFT code, r²SCAN single point (24 atoms, 18 k-points): 18 s on 4 vCPUs (AMD EPYC).", "Our DFT code, HSE06 single point with band energies (24 atoms, 12 k-points, bands at 3 k-points): 92 s on 16 vCPUs (AMD EPYC).", "Our DFT code, r²SCAN single point with band energies (24 atoms, 36 k-points, bands at 4 k-points): 26 s on 4 vCPUs (AMD EPYC).", "Our DFT code, r²SCAN DFPT Γ-point phonons, permittivity and Born charges with their ground state (24 atoms, 18 k-points, further k-points of its own for the field's response): 72 s on 16 vCPUs (AMD EPYC).", "Our DFT code, r²SCAN DFPT Γ-point phonons with their ground state (24 atoms, 72 k-points): 2.1 min on 16 vCPUs (AMD EPYC).", "pydefect, finite-size charge corrections, 27 runs: 3 s each on 4 vCPUs (AMD EPYC), summing to 81 s.", "Its runs, timed or not, include those on the perfect crystal, and any on an element, but not those behind its hull of competing phases."]}}